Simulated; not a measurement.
{"title": "Au dissolved in θ-TaN", "series": ["Au in conducting nitrides, between the sites", "Au in conducting nitrides, on a metal's site", "Au in conducting nitrides, on a non-metal's site", "Guests in θ-TaN, between the sites", "Guests in θ-TaN, on the N site", "Guests in θ-TaN, on the Ta site"], "method": "Plane-wave PAW DFT in our DFT code, in a neutral periodic cell of the ideal crystal, of fixed size, at 0 K, with no zero-point energy or spin–orbit coupling. The learned potential PET-OMat-S 1.0 proposed starting structures, and gives none of the values. r²SCAN relaxed them with quicker settings: a 2×2×2 k-mesh, a smearing of 0.2 eV, coarser grids, larger cores for a host's late metals, and plane waves that fade out around 390 eV. r²SCAN's energies are single points at those structures, on a 6×6×6 mesh (interpolated from a coarser one) with that cutoff at 510 eV and a search for lower electronic and magnetic states, and are extrapolated from a smearing of 0.1 eV to none. PBEsol, RPBE and optB86b-vdW gave single points on the coarse mesh, with spin only where r²SCAN has moments and with those structures stretched to each one's own lattice, and take r²SCAN's correction for the mesh. Tantalum has 13 valence electrons.", "definitions": "A solution energy is that of putting one guest atom in the crystal, and is positive where that costs energy. The guest comes from face-centred cubic Au. A removed host atom goes to a reservoir at either of two limits. Each is where the host meets that pure element (body-centred cubic Ta; N₂ gas) or, if that comes first, where the other element's vacancies cost nothing. Each method has its own limits, which are named as in r²SCAN. These are outer bounds, which ignore antisites, the host's other compounds and any that the guest would form. A relaxation volume is by how much the defect would swell the crystal at a fixed shape (which the bulk modulus also assumes), from the cell's pressure. The strain energy is roughly what that swelling would take off the solution energy, and hasn't been taken off. A route's highest saddle includes the making of any vacancy, and so is its activation energy in equilibrium, along its easiest direction. Routes and sites that aren't listed aren't compared, and may be lower.", "known_errors": "These solution energies haven't been checked against measurements. Interstitials' barriers in compounds haven't been checked against measurements. In compounds, activation energies were on average 51% off the measured ones, and 9 of 10 were too high. That misses our mark for the values. In tests, a final mesh 1.6 times as dense moved 9 solution energies by 0.03 eV on average (0.9% of their size, and 0.06 eV at most). Cells of twice the size moved 15 solution energies by 0.05 eV on average (1.4% of their size, and 0.19 eV at most). VASP in our DFT code's place moved 9 solution energies by 0.01 eV on average (0.3% of their size, and 0.03 eV at most).", "doubts": ["Some of these results are doubtful; see the notes after them."], "host": {"name": "θ-TaN", "structure": "WC type", "space_group": "P-6m2 (187)", "r²SCAN lattice constants, Å": [2.936, 2.936, 2.885], "r²SCAN bulk modulus, GPa": 357, "supercell": "128 sites, at least 11.54 Å from their images", "formation energy, eV per atom": {"r²SCAN": -1.33, "PBEsol": -1.33, "RPBE": -0.94, "optB86b-vdW": -1.33}, "r²SCAN mean Bader charges, e": {"Ta": 1.66, "N": -1.66}, "r²SCAN chemical potentials, in eV from the pure elements'": {"Ta-rich": {"Ta": 0.0, "N": -2.65}, "N-rich": {"Ta": -2.65, "N": 0.0}}}, "sites": {"on the Ta site": {"solution energy, eV": {"against pure Ta": {"r²SCAN": 5.97, "PBEsol": 5.56, "RPBE": 5.37, "optB86b-vdW": 5.59}, "Ta-rich": {"r²SCAN": 5.97, "PBEsol": 5.56, "RPBE": 5.37, "optB86b-vdW": 5.59}, "N-rich": {"r²SCAN": 3.32, "PBEsol": 2.89, "RPBE": 3.48, "optB86b-vdW": 2.92}}, "agreement": "r²SCAN, PBEsol, RPBE and optB86b-vdW put its value against pure Ta from 5.37 to 5.97 eV, a spread of 10% of r²SCAN's value.", "in r²SCAN": {"guest's nearest atoms' distances, Å": {"N": [2.42, 2.42, 2.42, 2.42, 2.43, 2.43], "Ta": [2.82, 2.82, 2.92, 2.92, 2.92, 2.92, 2.92, 2.92]}, "guest's Bader charge, e": -0.1, "guest's Bader volume, Å³": 16.2, "guest's moment, μB": 0.0, "relaxation volume, Å³": 3.4, "those distances in the perfect crystal, Å": {"N": [2.23, 2.23, 2.23, 2.23, 2.23, 2.23], "Ta": [2.88, 2.88]}, "guest's distance from the site, Å": 0.0, "largest move of a host atom, Å": 0.2, "strain energy of the fixed cell, eV": 0.01, "atoms around the guest (x y z from it, Å)": "N -1.61 -0.93 -1.55; N -1.61 -0.93 1.55; N 1.61 -0.93 -1.55; N 1.61 -0.93 1.55; N 0.00 1.87 -1.55; N 0.00 1.87 1.55; Ta 0.00 0.00 -2.82; Ta 0.00 0.00 2.82; Ta -1.48 -2.51 0.00; Ta 1.48 -2.51 0.00; Ta -2.92 -0.02 0.00; Ta 2.92 -0.02 0.00; Ta -1.44 2.55 0.00; Ta 1.44 2.55 0.00"}}, "on the N site": {"solution energy, eV": {"against pure N": {"r²SCAN": 12.23, "PBEsol": 11.92, "RPBE": 10.9, "optB86b-vdW": 11.81}, "Ta-rich": {"r²SCAN": 9.58, "PBEsol": 9.25, "RPBE": 9.01, "optB86b-vdW": 9.14}, "N-rich": {"r²SCAN": 12.23, "PBEsol": 11.92, "RPBE": 10.9, "optB86b-vdW": 11.81}}, "agreement": "r²SCAN, PBEsol, RPBE and optB86b-vdW put its value against pure N from 10.90 to 12.23 eV, a spread of 11% of r²SCAN's value.", "in r²SCAN": {"guest's nearest atoms' distances, Å": {"Ta": [2.43, 2.43, 2.43, 2.43, 2.43, 2.43], "N": [2.97, 2.97, 2.98, 2.98, 2.98, 2.98, 2.98, 2.99]}, "guest's Bader charge, e": -1.15, "guest's Bader volume, Å³": 16.5, "guest's moment, μB": 0.18, "relaxation volume, Å³": 19.4, "those distances in the perfect crystal, Å": {"Ta": [2.23, 2.23, 2.23, 2.23, 2.23, 2.23], "N": [2.88, 2.88]}, "guest's distance from the site, Å": 0.01, "largest move of a host atom, Å": 0.2, "strain energy of the fixed cell, eV": 0.31, "atoms around the guest (x y z from it, Å)": "Ta -1.60 0.92 -1.58; Ta -1.60 0.92 1.58; Ta 1.60 0.91 1.58; Ta 1.60 0.91 -1.58; Ta 0.00 -1.85 -1.58; Ta 0.00 -1.85 1.58; N -1.52 2.56 0.00; N 1.52 2.55 0.00; N 0.00 -0.01 -2.98; N 0.00 -0.01 2.98; N -2.98 0.02 0.00; N -1.46 -2.60 0.00; N 2.98 0.02 0.00; N 1.47 -2.60 0.00"}}, "added, as an interstitial": {"solution energy, eV": {"r²SCAN": 14.07, "PBEsol": 13.77, "RPBE": 13.11, "optB86b-vdW": 13.59}, "agreement": "r²SCAN, PBEsol, RPBE and optB86b-vdW put it from 13.11 to 14.07 eV, a spread of 7% of r²SCAN's value.", "in r²SCAN": {"form": "The guest is on a site of N, 0.06 Å from its centre. An atom of N (2.0 Å from the guest) lies off the sites, 1.89 Å from an atom of Ta.", "guest's nearest atoms' distances, Å": {"N": [2.04], "Ta": [2.42, 2.43, 2.43, 2.44, 2.49, 2.49]}, "guest's Bader charge, e": -0.93, "guest's Bader volume, Å³": 15.9, "guest's moment, μB": 0.09, "relaxation volume, Å³": 28.6, "atoms around the guest (x y z from it, Å)": "N 1.31 -0.76 -1.37; Ta -1.61 0.93 1.55; Ta -0.07 -1.86 1.56; Ta 1.58 0.99 1.57; Ta -1.64 0.94 -1.54; Ta 1.60 1.10 -1.56; Ta -0.16 -1.94 -1.56; N -0.05 0.03 2.96; N -1.56 2.59 0.00; N 1.49 2.63 0.01; N -3.02 0.05 0.00; N 3.02 0.11 0.11; N 1.41 -2.68 0.11; N -1.54 -2.61 0.01; N -0.17 0.09 -3.05", "strain energy of the fixed cell, eV": 0.66}}}, "compared": {"Ta-rich": {"lowest of these sites": {"r²SCAN": "Ta site", "PBEsol": "Ta site", "RPBE": "Ta site", "optB86b-vdW": "Ta site"}, "each route's highest saddle over the guest on its lowest site, eV": {"as an interstitial": {"r²SCAN": 10.96, "PBEsol": 10.91, "RPBE": 10.34, "optB86b-vdW": 10.75}, "by N vacancies": {"r²SCAN": 9.35, "PBEsol": 8.94, "RPBE": 8.77, "optB86b-vdW": 8.86}}, "lowest of these routes": {"r²SCAN": "by N vacancies", "PBEsol": "by N vacancies", "RPBE": "by N vacancies", "optB86b-vdW": "by N vacancies"}}, "N-rich": {"lowest of these sites": {"r²SCAN": "Ta site", "PBEsol": "Ta site", "RPBE": "Ta site", "optB86b-vdW": "Ta site"}, "each route's highest saddle over the guest on its lowest site, eV": {"as an interstitial": {"r²SCAN": 13.62, "PBEsol": 13.58, "RPBE": 12.23, "optB86b-vdW": 13.42}, "by N vacancies": {"r²SCAN": 17.31, "PBEsol": 16.95, "RPBE": 14.44, "optB86b-vdW": 16.87}}, "lowest of these routes": {"r²SCAN": "as an interstitial", "PBEsol": "as an interstitial", "RPBE": "as an interstitial", "optB86b-vdW": "as an interstitial"}}}, "notes_on_the_results": {"doubts": ["In r²SCAN the guest and a vacancy on the N sites still attract by 0.26 eV when 5.09 Å apart. If that comes from the cell's size, that site's solution, binding and activation energies are off by up to as much.", "The route by N vacancies has doubts, which its own record lists."]}, "run_times": ["r²SCAN relaxation of the perfect supercell, in our DFT code (128 atoms): 56 s on 16 vCPUs (AMD EPYC).", "r²SCAN single points at the full cutoff, on the fine mesh with a search for lower electronic states, and on the coarse mesh, in our DFT code, 3 runs (128 atoms): 532 to 2,542 s each on 16 vCPUs (AMD EPYC).", "single points in PBEsol, RPBE, optB86b-vdW, in our DFT code, 3 runs (128 atoms): 117 to 798 s each on 8 vCPUs (AMD EPYC).", "relaxations of a reference crystal or molecule in each functional, in our DFT code, 8 runs (1 to 2 atoms): 5 to 23 s each on 8 vCPUs (AMD EPYC, Intel Xeon).", "a search for single sites' forms with the learned potential PET-OMat-S 1.0, which only proposes structures, 2 runs (128 atoms): 41 to 91 s each on 4 vCPUs (AMD EPYC).", "r²SCAN relaxations of one site, in our DFT code, 2 runs (128 atoms): 104 to 106 s each on 8 vCPUs (AMD EPYC).", "a search for forms and paths with the learned potential PET-OMat-S 1.0, which only proposes structures, 2 runs (129 atoms): 3,027 to 3,220 s each on 8 vCPUs (AMD EPYC).", "a stretch of the search for the lowest path, which is many r²SCAN relaxations and elastic bands, in our DFT code, 12 runs (129 atoms): 1,157 to 4,048 s each on 16 vCPUs (AMD EPYC, AMD EPYC 9755, Intel Xeon).", "a stretch of the search for the lowest path, which is many r²SCAN relaxations and elastic bands, in our DFT code (129 atoms): 560 s on one H100.", "r²SCAN single points at the full cutoff, on the fine mesh with a search for lower electronic states, and on the coarse mesh, in our DFT code, 5 runs (129 atoms): 37 to 67 s each on one H100.", "single points in PBEsol, RPBE, optB86b-vdW, in our DFT code (129 atoms): 70 s on one H100."]}